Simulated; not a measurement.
{"formula": "TaPtTe5", "space_group": "Cmcm", "property": "Seebeck coefficient against doping and temperature", "of": {"carriers": "electrons"}, "method": {"name": "Boltzmann equation at a constant relaxation time, on r²SCAN's bands with spin–orbit coupling and without rVV10", "program": "The DFT code and BoltzTraP2 26.3.1", "known_error": "In our tests on six undoped semimetals at 300 K, it had the wrong sign in four, and missed the measured coefficients by 9 to 177 μV/K. In later tests with the DFT code on ScAs and WSi₂, whose bands overlap by over 1 eV, it had the right signs, and missed their small coefficients by up to 7 μV/K. Our only test on a doped crystal whose bands overlap by over 0.1 eV in r²SCAN was Cu₃SbSe₄, which is really a semiconductor, and there it missed measured coefficients by up to 340 μV/K. Our checks add no k-points between the lines that a note describes, so a value can occasionally be off by several times what they show, above all where many bands cross near an edge, as in a supercell."}, "notes": ["Each mass is that of one parabolic band with as many electrons and the same conductivity or Seebeck coefficient. Those are of the electrons alone, and count the undoped crystal's own among them. The Seebeck mass is null where no such band was found.", "While one sign of carrier conducts, the coefficient depends on how the relaxation time changes with energy, and not on its length. The second set of values has scattering in proportion to the density of states, which in doped crystals missed measurements by more, nearly always falling short, and sometimes had the wrong sign. Among undoped semimetals it had the measured sign in CoSi, NbP, NbAs, TaAs and ScAs, but on r²SCAN's bands not in Fe₂VAl.", "Doping only moves the Fermi level in the static crystal's bands, which is crude at 10²¹ per cm³. Phonon drag and polarons are left out, and whether the crystal can be so doped or so heated isn't calculated."], "caution": "Some of these results are doubtful; see the notes after them.", "values": {"net_doping_per_cm3": [1e+18, 1e+19, 1e+20, 1e+21], "seebeck_coefficient_microvolt_per_K": {"300 K": [3, 3, 3, 5], "600 K": [6, 6, 6, 8], "900 K": [7, 7, 8, 10]}, "seebeck_coefficient_with_scattering_by_density_of_states_microvolt_per_K": {"300 K": [0, 0, 0, 10], "600 K": [-3, -3, -1, 12], "900 K": [-4, -4, -3, 13]}, "seebeck_coefficient_by_axis_microvolt_per_K": {"a": {"300 K": [5, 5, 6, 12], "600 K": [10, 10, 11, 22], "900 K": [15, 16, 17, 29]}, "b": {"300 K": [22, 22, 22, 16], "600 K": [42, 42, 42, 32], "900 K": [60, 60, 59, 49]}, "c": {"300 K": [-4, -4, -4, -9], "600 K": [-8, -8, -9, -16], "900 K": [-15, -15, -15, -21]}}, "conductivity_over_relaxation_time_1e18_per_ohm_m_s": {"300 K": [140, 140, 140, 130], "600 K": [140, 140, 140, 130], "900 K": [140, 140, 140, 130]}, "conductivity_over_relaxation_time_by_axis_1e18_per_ohm_m_s": {"a": {"300 K": [280, 280, 280, 240], "600 K": [280, 280, 270, 240], "900 K": [270, 270, 270, 240]}, "b": {"300 K": [14, 14, 14, 9.6], "600 K": [15, 15, 14, 10], "900 K": [15, 15, 15, 11]}, "c": {"300 K": [130, 130, 140, 140], "600 K": [130, 130, 140, 150], "900 K": [140, 140, 140, 150]}}, "undoped_seebeck_coefficient_microvolt_per_K": {"300 K": 3, "600 K": 6, "900 K": 7}, "undoped_seebeck_coefficient_with_scattering_by_density_of_states_microvolt_per_K": {"300 K": 0, "600 K": -3, "900 K": -4}, "undoped_seebeck_coefficient_by_axis_microvolt_per_K": {"a": {"300 K": 5, "600 K": 10, "900 K": 15}, "b": {"300 K": 22, "600 K": 42, "900 K": 60}, "c": {"300 K": -4, "600 K": -8, "900 K": -15}}, "undoped_conductivity_over_relaxation_time_1e18_per_ohm_m_s": {"300 K": 140, "600 K": 140, "900 K": 140}, "undoped_conductivity_over_relaxation_time_by_axis_1e18_per_ohm_m_s": {"a": {"300 K": 280, "600 K": 280, "900 K": 270}, "b": {"300 K": 14, "600 K": 15, "900 K": 15}, "c": {"300 K": 130, "600 K": 130, "900 K": 140}}, "undoped_carriers_of_each_sign_per_cm3": {"300 K": 2.4e+21, "600 K": 2.4e+21, "900 K": 2.5e+21}, "fermi_level_above_the_conduction_band_bottom_eV": {"300 K": [1.18, 1.18, 1.19, 1.32], "600 K": [1.18, 1.18, 1.19, 1.31], "900 K": [1.19, 1.19, 1.2, 1.31]}, "conductivity_mass_in_electron_masses": {"300 K": [1.3, 1.3, 1.3, 1.3], "600 K": [1.3, 1.3, 1.3, 1.3], "900 K": [1.3, 1.3, 1.3, 1.3]}, "seebeck_mass_in_electron_masses": {"300 K": [null, null, null, 0.62], "600 K": [0.31, 0.31, 0.32, 0.54], "900 K": [0.37, 0.37, 0.38, 0.5]}, "overlap_of_these_bands_eV": 2.03}, "structure": {"cell": {"a": 3.746, "b": 13.607, "c": 15.502}, "sites": [["Pt", "4a", 0, 0, 0], ["Ta", "4c", 0, 0.4898, 0.25], ["Te", "4c", 0, 0.8334, 0.25], ["Te", "8f", 0, 0.0999, 0.1483], ["Te", "8f", 0, 0.3918, 0.0806]], "relaxed_in": "r²SCAN+rVV10", "starting_structure": "a calculated one from the Materials Project"}, "ground_state": {"method": "r²SCAN+rVV10", "program": "dft", "energy_above_hull_meV_per_atom": 0, "magnetic_order": "none"}, "notes_on_the_results": {"notes": ["The undoped crystal's own electrons and holes change the coefficient by 10 μV/K or more up to 10²⁰ per cm³ at 300 K, up to 10²⁰ at 600 K and up to 10²¹ at 900 K, and the second set's often at heavier doping and lower temperature too. Those values, of which some even have their sign reversed, hang on the overlap, and on giving electrons and holes the same relaxation time. r²SCAN can close a real gap.", "The bands have an overlap of 2.03 eV, against an overlap of 1.92 eV without spin–orbit coupling. A narrow gap or an overlap can change much with the method, and these results with it.", "The sums count the calculated bands' states within 1.2 eV of the band edges, with BoltzTraP2's limit on the Fermi function's argument (fd._FD_XMAX) set to 60. For the second set, our script finds the mean squared velocity at each energy in bins of 0.005 meV, on up to eight randomly shifted k-meshes.", "BoltzTraP2 interpolated the bands from 2,519 k-points that symmetry leaves distinct, and misses further points in and around the overlap by about 2 meV. The crystal's lattice planes lie up to 15.5 Å apart, so each k-point near a band edge was put on a line of 16 across the zone, at right angles to those planes. As a check, the sums were repeated with lines of half as many, and with a Fourier series that is smoother from one line to the next, and on a coarser mesh of the interpolated bands, each time with other random shifts. That changes the given tables of Seebeck coefficients and conductivities by 3% or less, with a coefficient's size taken as at least 86 μV/K and at most 500.", "If the real crystal has a gap, even HSE06 may leave it too narrow or closed, since the structure was relaxed without one, which can move the bonds that set it.", "The undoped values hang on the overlap, and the coefficient above all on the assumption that electrons and holes have the same relaxation time. At 600 and 900 K the two sets disagree even in its sign, so the bands alone don't settle it.", "The values without an axis are for grains of all orientations side by side. It can conduct under 5% as well along b as it does at best, so the coefficient there is of little use, and a few carriers of the other sign can set it.", "No doping that was calculated gives the coefficient the carriers' own sign, so they have no power factor."]}, "run_times": {"this_property": ["r²SCAN single point (14 atoms, 24 k-points): 10 s on 4 vCPUs (AMD EPYC).", "r²SCAN single point (14 atoms, 324 k-points): 14 s on 16 vCPUs (AMD EPYC).", "r²SCAN single point with band energies (14 atoms, 225 k-points, bands at 130 k-points): 23 s on 16 vCPUs (AMD EPYC).", "r²SCAN+SOC single point with band energies, 6 runs (14 atoms, 160 k-points): from 58 s (bands at 32 k-points) to 2.3 min (bands at 123 k-points) on 16 vCPUs (AMD EPYC), summing to 11 min.", "r²SCAN+SOC single point with band energies, 11 runs (14 atoms, 160 k-points): from 2.4 min (bands at 169 k-points) to 9.8 min (bands at 168 k-points) on 16 vCPUs (Intel Xeon), summing to 48 min.", "BoltzTraP2, band interpolation and Boltzmann transport, 4 runs (14 atoms, 23 bands): from 1.8 min to 4.3 min (both of those: 2,519 irreducible k-points) on 4 vCPUs, summing to 12 min.", "Together these used 17 vCPU-hours."]}}